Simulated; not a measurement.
{"formula": "AgCrGeSe3", "space_group": "Cmcm", "property": "Bader charges", "method": {"name": "r²SCAN, with Bader's analysis of the density", "program": "our DFT code", "known_error": "In our tests on over 100 crystals, our DFT code's and VASP's mean charges of an element differed by 0.01 e in the median, and by about 0.3 e at most, in perchlorates, where our DFT code's match a calculation with all the electrons."}, "notes": ["Sites are numbered by element in the order of the structure's list, and are given only where an element's atoms differ by 0.05 e or more.", "A Bader charge is not an oxidation state: in a salt it's usually smaller, and in an alloy it also counts how the atoms share the space.", "Our own script averages the atoms' charges, and gives any maximum of the density on a bond between two like atoms of a non-metal or metalloid to those atoms.", "The remaining notes are on the crystal's structure and ground state.", "r²SCAN can choose the wrong magnetic order, or give one to a crystal that really has none."], "caution": "The crystal's structure or ground state is in some doubt; see the notes after the results.", "values": {"mean_charges_e": {"Ag": 0.26, "Cr": 1.27, "Ge": 0.68, "Se": -0.74}, "charges_of_unlike_sites_e": {"Se1": -0.7, "Se2": -0.76}, "mean_basin_volumes_Å3": {"Ag": 22.2, "Cr": 10.9, "Ge": 18.0, "Se": 26.9}}, "structure": {"cell": {"a": 3.688, "b": 14.066, "c": 10.163}, "sites": [["Ag", "4c", 0, 0.3165, 0.25], ["Cr", "4a", 0, 0, 0], ["Ge", "4c", 0, 0.666, 0.25], ["Se", "4c", 0, 0.0408, 0.25], ["Se", "8f", 0, 0.3772, 0.0157]], "relaxed_in": "r²SCAN", "starting_structure": "a calculated one from the Open Quantum Materials Database"}, "ground_state": {"method": "r²SCAN", "program": "our DFT code", "energy_above_hull_meV_per_atom": 75, "magnetic_order": "antiferromagnetic"}, "notes_on_the_results": {"notes": ["The remaining notes are on the crystal's structure and ground state.", "Without a U, the gap in r²SCAN of a compound with moments on an open d shell can be several times too narrow."]}, "run_times": {"this_property": ["Our DFT code, r²SCAN single point with Bader charges (12 atoms, 160 k-points, spin-polarised): 37 s on 16 vCPUs (AMD EPYC)."]}}